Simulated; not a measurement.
{"subject": "Diffusion of one Cu adatom on Ta(110) with Ag in a quarter of its top layer", "series": ["Adatoms on Ta(110) with Ag in a quarter of its top layer, in which the adatom changes", "Cu adatoms on Ta(110), with a solute in a quarter of its top layer, in which the solute changes"], "substrate": "The cell has Ag₄Ta₆₀ and one adatom, in 11.41 × 11.41 Å at 109°, and is 22.5 Å high. It was cut from the bcc crystal (a = 3.294 Å in r²SCAN+rVV10), with close-packed rows along x, and its lowest 32 atoms are held. The added element's arrangement is a chosen model, p(2×2), and wasn't compared with others, such as mixed, clustered or misfitted ones. The clean slab was relaxed in each semilocal method, also from one random shake, which found nothing lower by over 0.02 eV. No other reconstruction was tried, whatever the real face does.", "method": {"r²SCAN+rVV10": "Plane-wave PAW in the DFT code, with a cutoff of 450 eV (the middle of a smooth one), 3 × 3 k-points centred on Γ, Gaussian smearing of 0.15 eV extrapolated to zero, and a dipole correction. Sites and saddles were run without spin, unless a test of each found a lower magnetic state. Each site and saddle is converged to 0.03 eV/Å on DFT's own forces, and each saddle's DFT curvature along its path is negative or nearly zero, unless a doubt says otherwise. Forces had an SCF tolerance of 1e-6 eV an atom, which is looser than the default. Each energy had the default, and the program's search for lower electronic states.", "PBEsol": "Converged in the same way at its own lattice constant (-0.4%), with a cutoff of 420 eV. Its points began at r²SCAN+rVV10's, and it had no search of its own for other sites or paths.", "RPBE": "Converged in the same way at its own lattice constant (+1.4%), with a cutoff of 420 eV. Its points began at r²SCAN+rVV10's, and it had no search of its own for other sites or paths.", "search": "The learned potential PET-MAD-S v1.6.0, corrected to this case's 30 r²SCAN+rVV10 points, proposed the structures. From 13 unlike places it found 2 sites and traced 4 paths between sites, and 5 exchanges with one surface atom, of which DFT followed the lowest if it came within about 0.6 eV of the hops. Every energy here is DFT's, but which sites a saddle joins, and the stability of each point in other directions, rest on that corrected potential.", "left_out": "The energies have no zero-point or thermal part, and no spin–orbit coupling. The cell is neutral, and the surface has no defects but those named."}, "known_errors": ["No measurement on a strained, capped, alloyed or partly covered metal was compared. Against 87 measured barriers on flat faces, mostly of metals, r²SCAN+rVV10's median error is 26% (0.08 eV), more often too high than too low, which misses our mark of 20%. Between cases that share an adatom or a substrate and differ by over 0.1 eV, it has the right order in 169 of 186 pairs, with a mean error of 47% of the mean difference. The measurements have errors too, and those of different laboratories sometimes differ severalfold. On the 67 that all three have, the median errors are 25% in r²SCAN+rVV10, 26% in PBEsol and 19% in RPBE.", "Against 26 measured adsorption energies of metal atoms, nearly all on metals, r²SCAN+rVV10's median error is 26% (0.53 eV; always guessing the measured median gives 15%), and it binds too strongly in 21. That misses our mark of 10%.", "A harder search from other starts, begun on another potential, was made for 24 random cases of this sort. It changed none of 31 barriers by over 0.03 eV, and 2 more had a value in only one of the searches. Rearranged structures are only met by chance, and it met one over 0.1 eV below the usual search's lowest in 1 of those cases. In one its lowest site was 1.6 eV (20%) higher.", "In 15 random cases on flat metals, two more layers with a finer k-mesh and more vacuum changed barriers by a mean of 0.01 eV (2% of their mean size) and at most 0.03 eV, and adsorption energies by a mean of 0.04 eV (1% or less of their mean size) and at most 0.14 eV. In 1 case the larger cell gave no barrier. In one more the two cells' lowest sites were unlike structures, 2.8 eV apart.", "In 11 random cases on flat metals, a wider cell changed barriers by a mean of 0.01 eV (3% of their mean size) and at most 0.07 eV, and adsorption energies by a mean of 0.04 eV (1% of their mean size) and at most 0.11 eV. In one more the two cells' lowest sites were unlike structures, 1.1 eV apart."], "meanings": "An adsorption energy is from the clean slab and the free atom, and is negative where the atom binds. A barrier for hopping is the highest saddle on the lowest route that was found from the adatom's lowest site to a copy of it, less that site's energy. A structure counts as rearranged, and not as a site, if an atom of the slab has left its place, or if the adatom lies over 2 Å below where it would touch the slab from above (by covalent radii). In an exchange the adatom takes a surface atom's place, and that atom becomes the adatom. Its barrier also counts from the lowest site.", "energies_eV": {"barrier for hopping, in the easiest direction": {"r²SCAN+rVV10": 0.59, "PBEsol": 0.596, "RPBE": 0.599}, "barrier for exchange with a surface atom": {"r²SCAN+rVV10": 0.827, "PBEsol": 0.92, "RPBE": 0.639}, "adsorption energy": {"r²SCAN+rVV10": -3.881, "PBEsol": -3.804, "RPBE": -3.085}}, "agreement_between_methods": ["The barrier for hopping spans 0.009 eV among these 3 methods, or 2% of their mean size.", "The adsorption energy spans 0.796 eV among these 3 methods, or 22% of their mean size.", "Of the easiest hop and exchange, the easiest hop is lower in r²SCAN+rVV10, PBEsol and RPBE.", "They agree on the sign of each energy that more than one of them gives."], "rates_per_second": {"about": "At 25, 100, 250 and 400 °C, for crossing one copy of that saddle from the site that its barrier counts from, by transition-state theory with no tunnelling or recrossing. Every method takes r²SCAN+rVV10's prefactors, which treat the adatom alone, on a held slab, as a quantum harmonic oscillator. The prefactors haven't been checked against measurements, and an error of 0.1 eV in a barrier changes a rate 49-fold at 25 °C and 5.6-fold at 400 °C.", "hopping, in the easiest direction": {"prefactor": "1.8e12, 1.8e12, 1.8e12, 1.8e12 (from vibrations of 1.9, 3.6 and 5.2 THz at the site, and 3.5 and 5.4 THz across the saddle)", "r²SCAN+rVV10": "1.9e2, 2.0e4, 3.8e6, 7.0e7", "PBEsol": "1.5e2, 1.6e4, 3.3e6, 6.3e7", "RPBE": "1.4e2, 1.5e4, 3.1e6, 6.0e7", "fastest_over_slowest": "1.4, 1.3, 1.2, 1.2"}, "exchange with a surface atom": {"prefactor": "1.8e12, 1.8e12, 1.8e12, 1.8e12 (assumed to be that for hopping in the easiest direction, so these rates may be tenfold off or more)", "r²SCAN+rVV10": "1.9e-2, 1.2e1, 2.0e4, 1.2e6", "PBEsol": "5.1e-4, 6.9e-1, 2.5e3, 2.4e5", "RPBE": "2.9e1, 4.3e3, 1.3e6, 3.0e7", "fastest_over_slowest": "5.6e4, 6.2e3, 5.1e2, 1.3e2"}}, "routes_in_r²SCAN+rVV10": {"barrier for hopping, in the easiest direction": "Routes of this height span the whole plane. On the corrected potential one of them has 2 moves, of 3.1 and 2.7 Å, and advances by (5.7, 0.0) Å.", "barrier for exchange with a surface atom": "On the corrected potential the Ag atom that is pushed out ends 2.9 Å from where the adatom was."}, "sites_and_saddles_in_r²SCAN+rVV10": {"lowest site": {"place": "0.2 Å from a long bridge (the lattice's own site)", "nearest_neighbours_A": "2 Ta at 2.57, 1 Ta at 2.73", "height_over_the_clean_slab's_outermost_atom_A": 1.81, "most_displaced_atom_of_the_slab": "Ag, by 0.09 Å", "adatom's_Bader_charge_e": -0.45, "adatom's_Hirshfeld_moment_muB": 0.0, "change_in_the_work_function_eV": -0.13, "atoms_around_the_adatom_A": "Cu 0.00 0.00 0.00; Ta -1.19 -1.27 -1.89; Ta 0.80 1.55 -1.89; Ta 1.68 -1.19 -1.78; Ag -2.06 1.45 -1.73; Ta -0.17 0.12 -4.07"}, "saddle of the hop": {"energy_over_the_lowest_site_eV": 0.59, "place": "a short bridge", "nearest_neighbours_A": "1 Ta at 2.46, 1 Ag at 2.50", "height_over_the_clean_slab's_outermost_atom_A": 1.89, "most_displaced_atom_of_the_slab": "Ag, by 0.11 Å", "adatom's_Bader_charge_e": -0.25, "adatom's_Hirshfeld_moment_muB": 0.0, "change_in_the_work_function_eV": -0.14, "adatom's_rough_share_of_the_motion_along_the_path": 0.96, "atoms_around_the_adatom_A": "Cu 0.00 0.00 0.00; Ta 0.50 -1.33 -2.01; Ag -0.50 1.49 -1.94; Ta -2.30 -1.24 -1.83; Ta 2.33 1.38 -1.92; Ta 3.35 -1.28 -1.88; Ta -3.36 1.41 -1.97"}, "saddle of the exchange": {"energy_over_the_lowest_site_eV": 0.827, "nearest_neighbours_A": "1 Ag at 2.48, 1 Ta at 2.57, 2 Ta at 2.63", "height_over_the_clean_slab's_outermost_atom_A": 1.42, "most_displaced_atom_of_the_slab": "Ag, by 1.93 Å, with its neighbours 1 Cu at 2.48, 1 Ta at 2.81, 2 Ta at 2.82 Å", "adatom's_Bader_charge_e": -0.47, "adatom's_Hirshfeld_moment_muB": 0.0, "change_in_the_work_function_eV": 0.04, "adatom's_rough_share_of_the_motion_along_the_path": 0.45, "atoms_around_the_adatom_A": "Cu 0.00 0.00 0.00; Ag 1.43 2.02 0.16; Ta -1.24 -1.76 -1.40; Ta -1.92 0.98 -1.52; Ta 1.57 -1.47 -1.52; Ta -0.16 -0.22 -3.60; Ta -0.03 3.74 -1.53; Ta 3.54 1.22 -1.53"}, "end of the exchange": {"nearest_neighbours_A": "1 Ta at 2.54, 1 Ag at 2.55, 1 Ta at 2.71, 2 Ta at 2.74, 2 Ta at 2.83", "height_over_the_clean_slab's_outermost_atom_A": -0.27, "most_displaced_atom_of_the_slab": "Ag, by 2.23 Å, with its neighbours 1 Cu at 2.55, 1 Ta at 2.82, 2 Ta at 2.92 Å", "place": "in the place of the atom that it pushed out", "adatom's_Bader_charge_e": -0.71, "adatom's_Hirshfeld_moment_muB": 0.0, "change_in_the_work_function_eV": -0.16, "atoms_around_the_adatom_A": "Cu 0.00 0.00 0.00; Ta -0.89 -1.26 -2.03; Ag 0.82 1.16 2.12; Ta 1.07 1.51 -1.97; Ta 1.03 -2.53 0.19; Ta -2.73 0.13 0.19; Ta -0.75 2.72 0.21; Ta 2.81 0.21 0.21; Ta 2.00 -1.21 -2.00; Ta -1.81 1.48 -2.00; Ta -1.80 -2.55 0.25; Ta 2.06 2.91 0.29"}, "other site 1": {"energy_over_the_lowest_site_eV": 0.163, "place": "a long bridge (the lattice's own site)", "nearest_neighbours_A": "1 Ta at 2.53, 1 Ag at 2.55, 2 Ta at 2.78", "height_over_the_clean_slab's_outermost_atom_A": 1.71, "most_displaced_atom_of_the_slab": "Ag, by 0.23 Å", "adatom's_Bader_charge_e": -0.36, "adatom's_Hirshfeld_moment_muB": 0.0, "change_in_the_work_function_eV": -0.09, "atoms_around_the_adatom_A": "Cu 0.00 0.00 0.00; Ta -1.08 -1.52 -1.71; Ag 1.09 1.54 -1.71; Ta 1.74 -1.27 -1.76; Ta -1.77 1.22 -1.76; Ta -0.03 -0.04 -3.95"}}, "clean_surface": {"work_function_eV": {"r²SCAN+rVV10": 4.55, "PBEsol": 4.51, "RPBE": 4.26}, "top_layer's_d_band_centre_from_the_Fermi_level_eV": {"r²SCAN+rVV10": {"Ag": -4.89, "Ta": 1.05}}}, "free_atom": {"moment_muB": {"r²SCAN+rVV10": 1.0, "PBEsol": 1.0, "RPBE": 1.0}}, "run_times": ["r²SCAN+rVV10 relaxation of a bulk metal in the DFT code (1 atoms): 12 s on 8 vCPUs (AMD EPYC).", "r²SCAN+rVV10 relaxation of a clean slab (64 atoms): 914 s on 16 vCPUs (AMD EPYC).", "search for sites and paths on the learned potential PET-MAD-S v1.6.0 (65 atoms): 244 s on 8 vCPUs (AMD EPYC).", "r²SCAN+rVV10 single points that steer the search in the DFT code, 3 runs (65 atoms): 720 to 759 s each on 16 vCPUs (Intel Xeon).", "search for sites and paths on the learned potential PET-MAD-S v1.6.0, corrected to the DFT points so far, 2 runs (65 atoms): 436 to 553 s each on 8 vCPUs (AMD EPYC).", "r²SCAN+rVV10 points that settle a minimum, and its search for lower states, in the DFT code, 3 runs (65 atoms): 1,151 to 3,554 s each on 16 vCPUs (AMD EPYC, AMD EPYC 9755).", "r²SCAN+rVV10 points that settle a saddle, and its search for lower states, in the DFT code, 3 runs (65 atoms): 1,302 to 6,512 s each on 16 vCPUs (AMD EPYC, Intel Xeon).", "r²SCAN+rVV10 single point of a clean slab, with the search for lower states, in the DFT code (64 atoms): 2,824 s on 16 vCPUs (Intel Xeon).", "r²SCAN+rVV10 states of a free atom in the DFT code (1 atoms): 31 s on 8 vCPUs (AMD EPYC).", "r²SCAN+rVV10 single points for the adatom's vibrations in the DFT code, 2 runs (65 atoms): 753 to 789 s each on 16 vCPUs (AMD EPYC 9755, Intel Xeon 6975P-C).", "PBEsol relaxation of a bulk metal in the DFT code (1 atoms): 8 s on 8 vCPUs (AMD EPYC).", "PBEsol relaxation of a clean slab, 2 runs (64 atoms): 102 to 977 s each on 16 vCPUs (Intel Xeon, Intel Xeon Platinum 8259CL).", "PBEsol single point of a clean slab, with the search for lower states, in the DFT code (64 atoms): 547 s on 16 vCPUs (Intel Xeon).", "PBEsol states of a free atom in the DFT code (1 atoms): 11 s on 8 vCPUs (AMD EPYC).", "PBEsol points that settle a minimum, and its search for lower states, in the DFT code, 2 runs (65 atoms): 710 to 1,270 s each on 16 vCPUs (Intel Xeon).", "PBEsol points that settle a saddle, and its search for lower states, in the DFT code, 3 runs (65 atoms): 750 to 1,223 s each on 16 vCPUs (Intel Xeon).", "RPBE relaxation of a bulk metal in the DFT code (1 atoms): 9 s on 8 vCPUs (AMD EPYC).", "RPBE relaxation of a clean slab, 2 runs (64 atoms): 197 to 717 s each on 16 vCPUs (Intel Xeon).", "RPBE single point of a clean slab, with the search for lower states, in the DFT code (64 atoms): 1,213 s on 16 vCPUs (AMD EPYC 9755).", "RPBE states of a free atom in the DFT code (1 atoms): 11 s on 8 vCPUs (AMD EPYC).", "RPBE points that settle a minimum, and its search for lower states, in the DFT code, 2 runs (65 atoms): 501 to 504 s each on 16 vCPUs (AMD EPYC, AMD EPYC 9R45).", "RPBE points that settle a saddle, and its search for lower states, in the DFT code, 3 runs (65 atoms): 799 to 1,170 s each on 16 vCPUs (AMD EPYC, Intel Xeon)."]}